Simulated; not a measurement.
{"formula": "Ce2USe4", "space_group": "I-42d", "property": "electric field gradients and quadrupole couplings", "method": {"name": "r²SCAN+rVV10", "program": "dft", "known_error": "In our tests on 74 crystals, none a known magnet or with a U, 83 quadrupole couplings lay typically 10% from the measured ones, but small ones can be far off, and in four salts with nearly degenerate d orbitals Fe's Mössbauer splittings were mostly 1.6 to 3 times too large."}, "notes": ["The gradients are for atoms at rest. Vzz is the tensor's principal value of largest size.", "Spin–orbit coupling is left out, which can move the gradients at and beside Ce and U. In our tests it moved some heavy elements' by next to nothing, and Bi's in Bi₂Se₃ by over half.", "The gradients are those of the magnetic state, whose order, uneven filling of the orbitals or slight distortion can give a site a gradient or an asymmetry that the structure's symmetry forbids. Where it makes a site's atoms differ, the largest is given.", "The remaining notes are on the crystal's structure and ground state.", "r²SCAN leaves the 4f electron of trivalent Ce at the Fermi level, which can make an insulator a metal. A partly filled 4f shell has several states in r²SCAN, and a calculation can end in one that is up to 0.1 eV per atom above the lowest.", "A partly filled 5f shell has several states in r²SCAN, and a calculation can end in one that is up to 0.1 eV per atom above the lowest, with another gap and another ranking of the magnetic orders.", "The ground state's moments on uranium are the spins alone, without the orbital moments that spin–orbit coupling brings. The real moments on uranium, and their order, may be quite different, or they may vanish.", "r²SCAN puts the filled 5f levels of uranium too high and the empty ones too low, which can close a gap, and then makes its magnetic order unreliable.", "r²SCAN+rVV10 can give a metal moments that are too large, or that the real one lacks, and can choose the wrong order."], "structure": {"cell": {"a": 8.939, "c": 8.895}, "sites": [["Ce", "8d", 0.3743, 0.25, 0.125], ["U", "4a", 0, 0, 0], ["Se", "16e", 0.0751, 0.1744, 0.2962]], "relaxed_in": "r²SCAN+rVV10", "starting_structure": "a calculated one from the Materials Project"}, "values": {"sites": {"Ce": {"Vzz_1e21_V_per_m2": null}, "U": {"Vzz_1e21_V_per_m2": null}, "Se": {"Vzz_1e21_V_per_m2": 2.69, "asymmetry": 0.21, "Vzz_axis": "at 43° to its shortest bond (to U)"}}}, "ground_state": {"method": "r²SCAN+rVV10", "program": "dft", "energy_above_hull_meV_per_atom": 3, "magnetic_order": "ferromagnetic"}, "notes_on_the_results": {"notes": ["In 10²¹ V/m², Vzz comes out as +3.87 (asymmetry 0.78) at Ce and +10.1 (asymmetry 0.00) at U. That isn't given as a value, since the f shell may be partly filled, and this calculation can't be relied on for which of its orbitals are filled.", "By Löwdin's projections, Se's p orbital along the axis of Vzz holds 1.51 electrons, and the two across it 1.53 each on average. These counts move charge from anions to cations, so they compare only between sites with like neighbours, and to about 0.03 electron. In our tests an imbalance of under 0.2 electron followed the gradient poorly."]}, "run_times": {"this_property": ["r²SCAN+rVV10 single point with electric field gradients, 2 runs (14 atoms, spin-polarised): 2.7 min (256 k-points) and 3.5 min (500 k-points) on 16 vCPUs (AMD EPYC).", "r²SCAN+rVV10 single point (14 atoms, 256 k-points, spin-polarised): 6.6 min on 16 vCPUs (Intel Xeon).", "Together these used 3.4 vCPU-hours."]}}